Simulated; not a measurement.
{"step": "CoH(PF3)2* → CoH(PF3)* + PF3*", "face": "CoAl(110)", "about": "Part of a network of reactions for the thermal atomic layer deposition of CoAl on itself. The slab was cut from the crystal at rev-vdW-DF2's lattice (a = 2.839 Å), and is 6.2 Å thick, with its lowest 50% of atoms held and Al and Co outermost. It's the face that NiAl and RhAl have lowest in rev-vdW-DF2, and its surface energy is 5% above that of CoAl's own lowest, (210), at the middle of the film's range of chemical potentials. In rev-vdW-DF2's tests of this slab with Cl, CO and an adatom, a finer k-mesh than the energies' moved an energy of adsorption by up to 0.02 eV (0.8%), a wider cell (where the site was the same) by 0.006 eV (0.3%), and more held layers by 0.04 eV (1.9%), where the percentages are of those energies' mean size. The clean slab has no moment in rev-vdW-DF2, but r²SCAN+rVV10 has a magnetic state that is 41 meV an atom lower, which isn't used.", "method": "Plane-wave PAW DFT in our DFT code. rev-vdW-DF2 made the structures and vibrations, from starts that learned potentials proposed, and r²SCAN+rVV10, optB88-vdW and RPBE are single points on those structures. optB88-vdW is close kin to rev-vdW-DF2, so their agreement shows little, and RPBE has no dispersion, so it binds large fragments too weakly. A star marks what is adsorbed. Each fragment is alone in its cell on a clean face, where a film that grows is crowded and rough. Energies are electronic, with no zero-point energy unless they say so. The slab is Al32Co32, with its lowest 32 atoms held, in a cell of 0.91 nm² by 25 Å, with a dipole correction. Its k-mesh is 2×2 shifted for structures and 3×3 shifted for energies, which are extrapolated from a Gaussian smearing of 0.2 eV. Each energy had a search for lower electronic states. rev-vdW-DF2's also tested for a magnet, and the other methods have spin only where it found one. Wavenumbers are with the slab held still, so by the reduced mass the stretch of a bond to one of its atoms is too low, by up to about half where that atom is much the lighter. Reactants and products are each at their lowest found, and apart, from runs that aren't among those timed here. Atoms count as bonded within 1.22 times the sum of their covalent radii plus 0.1 Å, and hollows of different stacking aren't told apart.", "search": "The learned potential PET-MAD began 18 scans and 40 guesses with the bonds half made, and refined the lowest, which it also tried at 24 other places. Another learned potential climbed from 32 copies of the lowest tops. DFT tried 3 of the lowest paths, and a lower one may exist. Moves between sites and conformers are taken to be faster than the step. One calculator jumped between all these structures, which is the likely cause of any warning on its trajectory's energy.", "known_errors": ["Against 15 barriers of small molecules on Ru, Rh, Ir and NiAl, derived from measurements (three are those of functionals that match molecular beams, one of them RPBE), the mean absolute error was 0.41 eV (46% of the mean size) in rev-vdW-DF2, 0.50 (55%) in r²SCAN+rVV10, 0.35 (39%) in optB88-vdW and 0.16 (18%) in RPBE. On average rev-vdW-DF2 put the 7 from the gas 0.56 eV (77%) too low, the 5 splittings on the surface 0.29 eV (31%) too low and the 3 recombinations 0.28 eV (22%) too high. In rev-vdW-DF2, 29 differences between them of over 0.2 eV (0.87 on average) were 58% off, and 86% had the right sign. So rev-vdW-DF2 missed our pass mark (0.2 eV and 25%, with differences under 50% off and 85% right in sign). RPBE met it. Trends between faces are barely tested. No measured case had a halogen, a precursor or a large ligand, or was on Mo or a silicide.", "In all 26 whole reactions that were checked against tabulated enthalpies (of metal halides, carbonyls and RuO₄), all four methods put the way from the gaseous precursor to the film too far uphill, by a mean 1.6 to 1.9 eV a molecule (47% to 57% of the mean size). Their spread doesn't show this error, and how it's shared among the steps is unknown.", "A random 162 steps were searched again on PET-MAD alone, about three times as hard and from another seed. In rev-vdW-DF2 its top was over 0.1 eV lower (about 14% of a typical barrier) in 24, and that much higher in 11. Only 10 of the lower ones were converged saddles that lead to the products, and those were at most 0.5 eV lower.", "As a test of the program alone, VASP made r²SCAN+rVV10 single points on the same structures for 1099 steps of smaller fragments without spin. Its barriers differed from our DFT code's by a mean 0.004 eV (0.6% of their mean size), and by at most 0.03."], "top_above_the_reactants_eV": {"optB88-vdW": -0.06, "RPBE": -0.17}, "reaction_energy_eV": {"rev-vdW-DF2": -0.51, "optB88-vdW": -0.48, "RPBE": -0.5, "signs": "agree"}, "rates": {"about": "By transition-state theory, at kT/h over the highest in free energy of the top and the two sides, with no tunnelling, diffusion or count of equivalent paths. Where two fragments meet, a constant is per site, and is to be multiplied by both coverages. The adsorbate's atoms vibrate harmonically on a rigid slab, with imaginary modes and those under 50 cm⁻¹ raised to that, which understates the entropy of what is loosely bound.", "°C": [200, 300, 400], "forward": "In every method its free energy only falls, so it's at the theory's ceiling of kT/h, about 1e13 per s.", "backward": {"rev-vdW-DF2_zero_point_change_to_the_top_eV": -0.01, "rev-vdW-DF2_prefactor_over_the_top_at_300_°C_per_s": "6.0e+12", "log10_rate_constant_per_s": {"rev-vdW-DF2": [7.4, 8.5, 9.2], "r²SCAN+rVV10": [5.1, 6.6, 7.6], "optB88-vdW": [7.8, 8.8, 9.5], "RPBE": [7.6, 8.6, 9.3], "range": [2.7, 2.2, 1.9], "range_without_RPBE": [2.7, 2.2, 1.9]}}}, "in_rev-vdW-DF2": {"apart": {"CoH(PF3)2*": "Co to 2 Al and 2 Co; H to 1 Co", "CoH(PF3)*": "Co to 2 Al and 1 Co; P to 1 Co; H to 1 Co", "PF3*": "P to 1 Co"}, "along_the_path": {"top": {"eV_against_the_top_on_the_structures_mesh": 0.0, "parting_Co1–F8_Å": 2.43, "bonded": "Co to 2 Al and 2 Co; P to 1 Co; H to 1 Co"}, "after": {"eV_against_the_top_on_the_structures_mesh": -0.27, "parting_Co1–F8_Å": 3.77, "bonded": "Co to 2 Al and 2 Co; P to 1 Co; H to 1 Co"}}, "at_the_top": {"bonds_to_the_slab_Å": {"Co1–Co(s)": [2.3, 2.48], "Co1–Al(s)": [2.49, 2.86], "P7–Co(s)": [2.03], "H10–Co(s)": [1.58]}, "own_bonds_Å": {"Co1–P3": 2.12, "F2–P3": 1.58, "P3–F4": 1.58, "P3–F5": 1.58, "F6–P7": 1.59, "P7–F8": 1.64, "P7–F9": 1.59, "Co1–H10": 1.7}, "bader_charge_e": -0.57, "bader_charges_e": {"Co1": 0.01, "F2": -0.79, "P3": 2.31, "F4": -0.8, "F5": -0.8, "F6": -0.8, "P7": 2.16, "F8": -0.82, "F9": -0.8}, "work_function_eV": {"clean": 5.0, "with_it": 5.27}, "d_band_centre_of_the_bonded_atoms_when_clean_eV": -0.72, "moment_of_the_cell_μB": 2.33, "largest_move_of_a_slab_atom_Å": 0.17, "wavenumbers_cm-1": "21 24 28 36 52 66 80 95 122 173 184 202 210 220 274 332 335 337 352 355 472 490 628 787 789 810 820 825 930 1488", "structure_Å": "Co1 0.00 0.00 1.73; F2 0.84 -0.15 4.85; P3 1.23 -0.55 3.36; F4 1.53 -2.08 3.62; F5 2.72 -0.02 3.39; F6 -3.67 -2.74 2.89; P7 -2.38 -2.88 1.98; F8 -1.59 -1.60 2.63; F9 -1.66 -3.96 2.90; H10 0.78 1.49 1.48; Al(s) 1.61 -0.84 0.02; Al(s) -1.73 1.51 0.02; Co(s) -0.89 -0.80 -0.24; Co(s) 0.74 1.52 -0.10; Co(s) -2.50 -3.09 -0.03"}}, "notes": ["In rev-vdW-DF2, r²SCAN+rVV10, optB88-vdW, RPBE the top lies below the reactants or the products, so the barrier is only the rise to the higher of those."], "doubts": ["Some of these results are doubtful; see the notes after them."], "notes_on_the_results": {"doubts": ["CoH(PF3)* has a ligand that touches its Co only by another atom than the usual P, which is 3.35 Å away.", "CoH(PF3)* has a moment, but r²SCAN+rVV10 would make the whole slab a magnet. So that method ran without spin, and its energy includes rev-vdW-DF2's change with spin, of -0.28 eV.", "CoH(PF3)* had the program's warning on its electronic state: unconfirmed state.", "The top has a moment, but r²SCAN+rVV10 would make the whole slab a magnet. So that method ran without spin, and its energy includes rev-vdW-DF2's change with spin, of -0.26 eV.", "The top had the program's warning on its electronic state: unconfirmed state."]}, "run_times": ["a search for a fragment's poses with the learned potential PET-MAD (74 atoms): 892 s on 16 vCPUs (Intel Xeon).", "a search for a step's saddles with the learned potential PET-MAD (74 atoms): 2,389 s on 16 vCPUs (AMD EPYC).", "rev-vdW-DF2 search for a saddle and its ends in our DFT code, with the learned potential PET-MAD choosing the steps, 2 runs (74 atoms): 2,086 to 2,380 s each on 16 vCPUs (AMD EPYC, Intel Xeon).", "rev-vdW-DF2 relaxation of a slab in our DFT code (64 atoms): 17 s on 16 vCPUs (AMD EPYC).", "rev-vdW-DF2 single point on a slab in our DFT code, with a search for lower electronic states, 4 runs (64 to 74 atoms): 11 to 326 s each on 16 vCPUs (AMD EPYC, Intel Xeon).", "r²SCAN+rVV10 single point on a slab in our DFT code, with a search for lower electronic states, 2 runs (64 to 74 atoms): 66 to 118 s each on 16 vCPUs (AMD EPYC).", "optB88-vdW single point on a slab in our DFT code, with a search for lower electronic states, 2 runs (64 to 74 atoms): 23 to 938 s each on 16 vCPUs (AMD EPYC).", "RPBE single point on a slab in our DFT code, with a search for lower electronic states, 2 runs (64 to 74 atoms): 18 to 718 s each on 16 vCPUs (AMD EPYC, Intel Xeon).", "searches for saddles and their ends with a learned potential, and not DFT (74 atoms): 19 s on one shared H100.", "rev-vdW-DF2 force constants of an adsorbate by finite differences in our DFT code, 2 runs (74 atoms): 632 to 4,014 s each on 16 vCPUs (AMD EPYC, Intel Xeon)."]}